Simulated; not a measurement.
{"material": "amorphous SiO₂/largely crystalline HfO₂ with an oxide layer of 50% Mo and 50% Zr", "family": "dipole layers between amorphous silica and largely crystalline hafnia", "design": {"dopant": "Zr", "codopant": "Mo", "share": 50}, "added_cations_1e14_per_cm2": {"Mo": 3.63, "Zr": 3.63}, "method": "Learned potentials made this structure. NEP89 quenched the two films, and PET-MAD relaxed them, and then, with every mass set to 25 u, melted the middle of the stack at 5000 K, held it at 3200 K for 4.5 ps, cooled it to 1400 K in 9 ps and then to 100 K, and relaxed it. r²SCAN at 500 eV (PAW, Γ point, dipole correction) then relaxed it for up to 12 steps, towards 0.12 eV/Å. Atoms tagged 0 stayed where the potentials put them, and those tagged 2 moved as one body. The undoped stacks' and crystalline oxides' values were calculated beforehand in the DFT code, with the same PAW files. A threshold shift is the vacuum step of a blank, which is the same stack with a layer of HfO₂, less this stack's.", "check_against_measurements": "This method missed its check: for six elements, differences between mean shifts were 0.32 V off, where 0.25 was allowed and predicting no change gives 0.44. That supports a large change's direction, and not its size. The other quantities are unchecked. No measured shift was compared for Mo. No measured shift was compared for Zr.", "limits": "There is no silicon channel, gate metal or fixed charge, and the layer was put at the interface by hand. The potentials have no explicit long-range electrostatics. PET-MAD's energies favour large dipoles more than r²SCAN's do, so it probably exaggerates differences between layers. The slab's free faces can set its gap. The melt's height is fixed by an assumed volume for each oxide, which the added thickness mostly repeats.", "note": "This is one small glass. Its step scatters from glass to glass by 0.6 to 1.2 V, depending on the layer, so only the mean of many is a prediction. A state's shares are as the DFT code divides it among the atoms, and another division would give other shares.", "zero_of_the_shifts": "The blank only adds HfO₂ to HfO₂, which should shift nothing, yet its vacuum step lies 0.26 ± 0.05 V from that of the stack with no layer, for an unknown cause. So the zero of these shifts is unsure by about that much, and those from the blank were mostly more negative than the measured ones. This layer's mean shift is negative from the blank and positive from the stack with no layer, so the calculation doesn't show which way it moves a threshold.", "threshold_shift_of_all_cells_V": {"mean": -0.153, "standard_error": 0.071, "cells": 123, "mean_from_the_stack_with_no_layer": 0.115}, "r2SCAN": {"vacuum_step_hafnia_less_silica_eV": -2.202, "slab_gap_eV": 2.75, "highest_filled_state_shares": {"O": 0.96, "Si": 0.04, "Hf": 0.0, "Mo": 0.0, "Zr": 0.0}, "lowest_empty_state_shares": {"O": 0.39, "Si": 0.01, "Hf": 0.02, "Mo": 0.57, "Zr": 0.01}, "threshold_shift_V": 0.807, "largest_force_left_eV_per_angstrom": 0.111, "dopants": {"Mo": {"effective_coordination_number": 3.92, "oxygen_bond_angstrom": 1.797, "share_of_its_oxygens_on_Si": 0.17, "share_of_its_oxygens_on_Hf": 0.44}, "Zr": {"effective_coordination_number": 5.42, "oxygen_bond_angstrom": 2.086, "share_of_its_oxygens_on_Si": 0.05, "share_of_its_oxygens_on_Hf": 0.81}}, "Si_O_Si_bridges": 45, "oxygens_on_one_Si": 6, "O_O_bonds": 0}, "structure_from_the_learned_potentials": {"cell_angstrom": [10.5, 10.5, 30.0], "elements": "O O Si O Si O O O O O Si Si O O O O O O O Si O O Si O O O O O Si O O O O Si O Si O Si O O Si O O O Si O O O Si O Si Si Si Si Si O O O O O O O O O Si Si Si Si O Si O Si O O O Hf O O O O O O O Hf Hf O O O O O Hf Hf O O O O O O Hf Hf O O Hf O Hf O O Hf Hf O Hf Hf O O Hf O Hf O O Hf O O O O O O Hf O Hf O O Hf O O O Hf O Hf Hf O O Hf Hf O Mo Zr O Mo O O O Mo O O Mo O O O Zr O O O O Zr O O O O Zr O O O", "tags": "1110110010000111110001001100101010111010100110110100000000110000011111112122121211122221112122111121111112211221122212222121222211221112112221121111111111111111111111111111", "positions_angstrom": [[2.048, 3.562, 11.948], [10.225, 4.694, 9.531], [1.33, 0.673, 9.318], [2.556, 7.418, 8.696], [2.293, 1.98, 11.996], [8.467, 0.874, 13.52], [2.048, 0.667, 7.869], [3.734, 3.728, 5.935], [1.364, 9.622, 9.801], [0.396, 8.59, 7.651], [4.088, 7.032, 8.346], [5.14, 9.681, 6.816], [4.251, 5.845, 7.258], [5.695, 1.316, 14.306], [3.756, 1.823, 12.644], [8.133, 6.447, 13.696], [0.158, 7.324, 9.794], [0.849, 5.763, 11.68], [7.866, 5.01, 7.546], [4.957, 4.532, 6.62], [5.914, 10.472, 8.018], [8.277, 10.467, 9.179], [1.022, 4.642, 8.509], [4.654, 8.32, 7.556], [8.479, 2.031, 10.807], [6.539, 8.924, 10.242], [7.579, 8.41, 7.847], [7.849, 2.363, 8.286], [1.43, 0.81, 14.603], [9.134, 9.117, 5.774], [1.324, 1.192, 13.022], [1.551, 3.405, 7.597], [7.075, 4.088, 9.966], [1.189, 8.236, 8.999], [10.035, 9.375, 12.475], [10.191, 6.009, 10.563], [4.901, 8.03, 11.976], [7.139, 3.821, 8.366], [3.556, 5.73, 11.722], [9.204, 5.132, 5.403], [2.206, 4.987, 11.237], [6.347, 9.361, 5.741], [3.873, 10.435, 6.143], [2.242, 4.877, 9.587], [6.097, 9.107, 11.791], [7.524, 7.031, 5.66], [6.231, 5.859, 11.884], [2.157, 1.454, 10.469], [2.306, 0.413, 6.285], [5.499, 0.076, 11.962], [7.704, 5.474, 5.998], [7.001, 9.549, 8.841], [0.225, 5.644, 5.791], [2.143, 3.384, 6.055], [7.676, 8.526, 6.222], [5.615, 3.677, 7.837], [6.231, 4.824, 5.591], [2.024, 1.841, 5.552], [4.898, 6.65, 9.683], [10.383, 1.397, 9.112], [0.423, 7.21, 5.335], [0.58, 5.734, 7.385], [1.295, 9.807, 5.62], [1.266, 4.502, 5.226], [0.193, 8.676, 6.06], [4.892, 6.543, 11.314], [7.795, 5.742, 12.314], [8.777, 1.473, 9.317], [8.732, 6.33, 11.125], [5.298, 1.468, 12.708], [6.138, 2.599, 11.966], [7.466, 3.194, 11.28], [9.161, 6.852, 22.939], [0.412, 0.548, 17.483], [7.411, 9.605, 24.713], [5.664, 8.316, 24.333], [5.676, 0.283, 19.229], [2.166, 4.332, 22.749], [3.976, 0.143, 21.159], [3.915, 1.922, 24.772], [6.114, 5.74, 15.624], [6.712, 1.413, 17.002], [7.424, 2.942, 20.774], [9.167, 3.074, 24.337], [0.413, 0.488, 23.238], [5.669, 4.324, 22.752], [0.417, 1.922, 24.766], [3.959, 7.828, 17.338], [0.347, 0.212, 21.02], [5.555, 2.939, 18.965], [9.162, 8.317, 24.331], [9.168, 9.41, 20.569], [3.908, 9.606, 24.707], [7.412, 7.165, 24.759], [3.896, 2.934, 20.906], [2.25, 2.745, 18.913], [3.885, 5.467, 20.986], [1.942, 5.494, 19.227], [7.413, 5.733, 23.233], [5.617, 4.236, 20.601], [7.431, 0.212, 21.119], [8.848, 3.083, 15.921], [5.735, 9.395, 20.692], [0.372, 5.464, 21.175], [2.259, 9.291, 20.647], [3.91, 7.167, 24.759], [3.913, 4.362, 24.705], [2.145, 4.079, 20.653], [10.295, 9.36, 16.794], [0.409, 9.608, 24.703], [3.911, 5.736, 23.233], [7.519, 6.554, 19.018], [7.402, 5.449, 21.01], [7.417, 1.92, 24.774], [3.914, 0.488, 23.245], [0.415, 4.363, 24.7], [2.638, 3.144, 16.912], [5.667, 9.575, 22.754], [2.164, 6.855, 22.935], [5.667, 3.071, 24.339], [2.166, 1.603, 22.951], [7.403, 8.212, 20.311], [5.663, 6.849, 22.943], [5.59, 5.764, 19.048], [2.16, 9.578, 22.749], [9.165, 4.328, 22.749], [2.166, 3.074, 24.335], [5.666, 1.599, 22.958], [3.943, 1.471, 19.493], [2.256, 0.27, 19.356], [9.164, 1.603, 22.953], [7.415, 0.486, 23.246], [0.398, 2.965, 20.745], [9.188, 2.889, 18.796], [4.179, 8.176, 20.343], [2.162, 8.319, 24.328], [1.79, 2.166, 15.421], [3.633, 6.611, 18.968], [0.412, 5.738, 23.227], [7.418, 4.361, 24.708], [9.157, 9.578, 22.752], [9.176, 4.121, 20.628], [0.434, 6.855, 19.597], [0.414, 7.167, 24.755], [3.235, 8.683, 15.89], [0.424, 1.392, 19.284], [9.339, 5.801, 16.339], [9.366, 4.126, 17.122], [2.043, 7.97, 19.119], [3.795, 1.38, 17.37], [1.458, 8.373, 16.369], [5.251, 1.174, 16.095], [4.628, 3.065, 15.94], [8.995, 0.366, 19.175], [8.888, 9.746, 13.648], [0.076, 10.45, 14.965], [3.644, 4.932, 17.458], [0.663, 3.946, 17.172], [7.346, 1.574, 19.328], [2.669, 10.267, 14.943], [3.605, 7.629, 14.657], [9.746, 8.325, 18.652], [4.925, 9.921, 16.086], [7.782, 6.854, 15.607], [7.299, 8.954, 12.877], [9.362, 5.588, 19.148], [7.208, 7.556, 17.435], [0.358, 8.213, 21.042], [5.603, 4.543, 17.029], [8.151, 4.155, 12.375], [8.764, 8.791, 15.442], [7.51, 4.644, 17.829]]}, "structure_after_r2SCAN": {"cell_angstrom": [10.5, 10.5, 30.0], "elements": "O O Si O Si O O O O O Si Si O O O O O O O Si O O Si O O O O O Si O O O O Si O Si O Si O O Si O O O Si O O O Si O Si Si Si Si Si O O O O O O O O O Si Si Si Si O Si O Si O O O Hf O O O O O O O Hf Hf O O O O O Hf Hf O O O O O O Hf Hf O O Hf O Hf O O Hf Hf O Hf Hf O O Hf O Hf O O Hf O O O O O O Hf O Hf O O Hf O O O Hf O Hf Hf O O Hf Hf O Mo Zr O Mo O O O Mo O O Mo O O O Zr O O O O Zr O O O O Zr O O O", "tags": "1110110010000111110001001100101010111010100110110100000000110000011111112122121211122221112122111121111112211221122212222121222211221112112221121111111111111111111111111111", "positions_angstrom": [[1.881, 3.57, 11.934], [10.213, 4.681, 9.521], [1.303, 0.665, 9.289], [2.556, 7.418, 8.696], [2.168, 2.001, 11.903], [8.175, 0.908, 13.321], [2.048, 0.667, 7.869], [3.734, 3.728, 5.935], [1.356, 9.626, 9.807], [0.396, 8.59, 7.651], [4.088, 7.032, 8.346], [5.14, 9.681, 6.816], [4.251, 5.845, 7.258], [5.492, 1.239, 14.199], [3.613, 1.863, 12.594], [8.057, 6.513, 13.609], [0.136, 7.325, 9.77], [0.783, 5.802, 11.67], [7.866, 5.01, 7.546], [4.957, 4.532, 6.62], [5.914, 10.472, 8.018], [8.242, 10.472, 9.251], [1.022, 4.642, 8.509], [4.654, 8.32, 7.556], [8.467, 2.073, 10.807], [6.468, 8.895, 10.212], [7.579, 8.41, 7.847], [7.849, 2.363, 8.286], [1.135, 0.813, 14.389], [9.134, 9.117, 5.774], [1.126, 1.152, 12.803], [1.551, 3.405, 7.597], [7.047, 4.097, 9.963], [1.189, 8.236, 8.999], [9.694, 9.405, 12.263], [10.145, 6.013, 10.523], [4.706, 8.039, 11.896], [7.139, 3.821, 8.366], [3.493, 5.682, 11.75], [9.204, 5.132, 5.403], [2.124, 4.993, 11.243], [6.347, 9.361, 5.741], [3.873, 10.435, 6.143], [2.22, 4.888, 9.6], [5.9, 9.115, 11.707], [7.524, 7.031, 5.66], [6.152, 5.909, 11.882], [2.145, 1.51, 10.372], [2.306, 0.413, 6.285], [5.304, 0.095, 11.797], [7.704, 5.474, 5.998], [7.001, 9.549, 8.841], [0.225, 5.644, 5.791], [2.143, 3.384, 6.055], [7.676, 8.526, 6.222], [5.615, 3.677, 7.837], [6.231, 4.824, 5.591], [2.024, 1.841, 5.552], [4.863, 6.601, 9.681], [10.353, 1.377, 9.092], [0.423, 7.21, 5.335], [0.58, 5.734, 7.385], [1.295, 9.807, 5.62], [1.266, 4.502, 5.226], [0.193, 8.676, 6.06], [4.792, 6.529, 11.3], [7.724, 5.757, 12.252], [8.756, 1.478, 9.33], [8.671, 6.306, 11.06], [5.148, 1.467, 12.592], [6.052, 2.582, 11.907], [7.408, 3.194, 11.274], [8.712, 6.772, 22.722], [-0.007, 0.656, 17.249], [6.963, 9.524, 24.496], [5.216, 8.236, 24.116], [5.229, 0.24, 19.026], [1.717, 4.252, 22.533], [3.528, 0.082, 20.941], [3.467, 1.842, 24.555], [5.772, 5.747, 15.408], [6.328, 1.402, 16.873], [6.982, 2.896, 20.553], [8.719, 2.993, 24.121], [-0.036, 0.408, 23.022], [5.221, 4.244, 22.536], [-0.032, 1.842, 24.55], [3.566, 7.786, 17.141], [-0.088, 0.156, 20.808], [5.086, 2.894, 18.773], [8.714, 8.236, 24.115], [8.736, 9.373, 20.339], [3.46, 9.526, 24.49], [6.964, 7.084, 24.543], [3.44, 2.874, 20.712], [1.816, 2.719, 18.707], [3.433, 5.408, 20.776], [1.503, 5.453, 19.004], [6.964, 5.653, 23.016], [5.164, 4.173, 20.387], [6.99, 0.156, 20.903], [8.397, 3.094, 15.716], [5.304, 9.341, 20.472], [-0.064, 5.412, 20.954], [1.823, 9.25, 20.428], [3.462, 7.086, 24.542], [3.465, 4.281, 24.488], [1.703, 4.04, 20.432], [9.938, 9.423, 16.625], [-0.04, 9.527, 24.487], [3.463, 5.655, 23.016], [7.046, 6.488, 18.824], [6.949, 5.394, 20.808], [6.969, 1.84, 24.557], [3.465, 0.408, 23.028], [-0.034, 4.283, 24.484], [2.219, 3.132, 16.704], [5.218, 9.494, 22.538], [1.715, 6.774, 22.718], [5.219, 2.99, 24.123], [1.718, 1.522, 22.734], [6.978, 8.165, 20.092], [5.214, 6.768, 22.726], [5.134, 5.71, 18.838], [1.712, 9.498, 22.532], [8.717, 4.247, 22.533], [1.718, 2.994, 24.118], [5.218, 1.519, 22.741], [3.499, 1.428, 19.277], [1.806, 0.226, 19.137], [8.715, 1.522, 22.737], [6.966, 0.405, 23.029], [-0.046, 2.923, 20.547], [8.766, 2.884, 18.595], [3.759, 8.12, 20.126], [1.714, 8.238, 24.112], [1.412, 2.195, 15.183], [3.197, 6.568, 18.741], [-0.036, 5.657, 23.011], [6.969, 4.28, 24.491], [8.709, 9.497, 22.536], [8.73, 4.086, 20.41], [0.004, 6.827, 19.383], [-0.035, 7.087, 24.538], [2.873, 8.69, 15.706], [-0.014, 1.379, 19.087], [8.864, 5.808, 16.218], [8.935, 4.113, 16.928], [1.623, 7.934, 18.914], [3.371, 1.36, 17.161], [1.105, 8.441, 16.195], [4.886, 1.143, 15.932], [4.269, 3.011, 15.725], [8.566, 0.354, 18.962], [8.63, 9.796, 13.503], [-0.22, 10.451, 14.745], [3.235, 4.905, 17.21], [0.229, 3.928, 16.959], [6.901, 1.534, 19.102], [2.376, 10.312, 14.786], [3.167, 7.645, 14.448], [9.4, 8.38, 18.446], [4.562, 9.881, 15.95], [7.392, 6.945, 15.419], [7.002, 8.956, 12.893], [8.911, 5.585, 18.96], [6.799, 7.555, 17.274], [-0.084, 8.149, 20.846], [5.205, 4.527, 16.774], [8.036, 4.168, 12.39], [8.434, 8.856, 15.327], [7.051, 4.58, 17.68]]}, "run_times": ["melt and quench of 2 cells with the learned potential PET-MAD, 64 runs (172 atoms): 2,144 to 6,633 s each on 4 vCPUs (AMD EPYC, Intel Xeon).", "r²SCAN relaxation, 127 runs (172 atoms): 118 to 975 s each on 16 vCPUs (AMD EPYC, Intel Xeon).", "HSE06 single point, 4 runs (172 atoms): 532 to 841 s each on 16 vCPUs (AMD EPYC)."]}